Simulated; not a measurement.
{"formula": "Zn4TeSe3", "space_group": "P-43m", "property": "point defect", "of": {"defect": "N on Se's site"}, "method": {"name": "r²SCAN+rVV10 supercell at one k-point, searched from several starting structures in PBEsol, corrected for its size, and set against HSE06's band edges, with the energies of the states that are stable or nearly so from a larger supercell of 96 atoms", "program": "VASP 6.6.1, with our DFT code for the band edges and the permittivity, and pydefect 0.10.1 for the correction", "known_error": "Twenty-four acceptors' levels were 0.26 eV from measured ones on average, and mostly too deep; formation energies were 0.5 eV off for Schottky and Frenkel pairs, nearly all in halides, and a like calculation of neutral oxygen vacancies was 0.8 eV off; those tests had no larger supercell, with which 21 acceptors' error fell from 0.22 to 0.16 eV."}, "notes": ["Charges from +3 to −1 were calculated, in a supercell of 48 atoms whose images lie 10.0 Å apart. There, at one mean-value k-point, away from Γ, VASP relaxed 20 defect structures with PBEsol, and then, with r²SCAN+rVV10, the best at each charge that the defect held. A relaxation stops, often at its first step in the second functional, once it is predicted to gain under 4 meV more in the first or 8 meV in the second, and that gain is counted. One that runs out of steps may have up to 50 meV left. The size correction (after Kumagai and Oba) uses a static permittivity of 9.7.", "N₂ is taken as no richer than at 1000 K and 1 bar, and all else is at 0 K.", "Only the nearest neighbours are listed, so longer bonds may be left out.", "The remaining notes are on the crystal's structure and ground state.", "The gap in r²SCAN+rVV10 is typically 20 to 30% too narrow, by our tests.", "With spin–orbit coupling a gap in r²SCAN+rVV10 is usually too narrow, so it needn't be nearer the real one than the gap without."], "caution": "Some of these results are doubtful; see the notes after them.", "values": {"host_band_gap_eV": 2.13, "stable_charges": [0, -1], "transition_levels": [{"charges": "0/-1", "above_valence_band_eV": 0.1, "below_conduction_band_eV": 2.03, "kind": "shallow acceptor"}], "formation_energy_with_fermi_level_at_valence_band_top_eV": {"+1": 3.31, "0": 2.53, "-1": 2.63}, "formation_energy_with_fermi_level_in_mid_gap_eV": 1.56, "growth_for_these_energies": {"favours_the_defect": "most", "chemical_potentials_from_elements_at_0_K_eV": {"N": -1.03, "Se": -1.66}, "in_equilibrium_with": ["the phases into which the crystal would decompose, in its place", "N₂ gas at 1000 K and 1 bar", "elemental Zn", "solid ZnTe from the Materials Project"]}}, "structure": {"cell": {"a": 5.754}, "sites": [["Zn", "4e", 0.2591, 0.2591, 0.2591], ["Te", "1a", 0, 0, 0], ["Se", "3c", 0, 0.5, 0.5]], "relaxed_in": "r²SCAN+rVV10", "starting_structure": "an ordered model of a disordered alloy, made by putting other elements into a structure from the Materials Project or the Crystallography Open Database and relaxing it with the learned potential PET-OMat"}, "ground_state": {"method": "r²SCAN+rVV10", "program": "our DFT code", "energy_above_hull_meV_per_atom": 20, "magnetic_order": "none"}, "notes_on_the_results": {"notes": ["Aligned by the mean electrostatic potential, HSE06's valence-band top lies 0.30 eV below r²SCAN+rVV10's, and its conduction-band bottom 0.26 eV above r²SCAN+rVV10's, whose gap is 1.57 eV with the supercell's settings. These values leave out spin–orbit coupling, which narrows the ground state's gap by 0.17 eV. Unless it is said below, a deep level stays put while those edges move, so its depth changes by that edge's shift.", "With r²SCAN+rVV10, VASP also relaxed the states that are stable or nearly so in a larger supercell, of 96 atoms whose images lie 14.1 Å apart, and corrected them likewise. That changed their energies by −0.01 eV at −1. The results include those changes, while the structures and any other state's energy are the first cell's. Counting from the valence-band top, the first cell alone gave (0/−1) shallow, about 0.098 eV from the valence-band top by a hydrogen-like model.", "The level (0/−1) is shallow: no deeper state of its hole was found by a search that began in PBEsol, and a hydrogen-like model with a calculated band mass of 0.68 free-electron masses binds it by roughly 0.098 eV. No positive state was found to be stable in the gap (though the crossing (+1/−1) lies only 0.34 eV inside the valence band).", "At a charge of −1, it has 4 Zn at 1.97 Å, where Se had 4 Zn at 2.46 Å.", "At a charge of +1 it or the atoms near it can rearrange, but the best such structure that was found misses being stable by 0.78 eV where it comes nearest: it has 3 Zn at 2.01 Å and 1 Te at 2.21 Å, where Se had 4 Zn at 2.46 Å (of which 1 Zn is now 4.29 Å away), and lies 1.2 Å off the site, and one Te atom has moved 0.7 Å towards the defect's site.", "These energies put the crystal 20 meV per atom above its competing phases of other formulas, which is within the functional's error, so it is taken as level with them, which narrows the chemical potentials' range or fixes them.", "With the Fermi level at the valence-band top, the formation energy is 4.04 eV at a charge of +3 and 4.03 eV at +2. By these runs those charges are never stable, and in a larger cell the defect may not keep them."]}, "run_times": {"this_property": ["Our DFT code, r²SCAN single point, 2 runs (8 atoms): 8 s (54 k-points) and 8 s (256 k-points) on 4 vCPUs (AMD EPYC).", "Our DFT code, r²SCAN single point with band energies, 3 runs (8 atoms): from 7 s (54 k-points, bands at 3 k-points) to 10 s (54 k-points, bands at 36 k-points) on 4 vCPUs (AMD EPYC), summing to 25 s.", "Our DFT code, HSE06 single point (8 atoms, 54 k-points): 17 s on 16 vCPUs (AMD EPYC).", "Our DFT code, r²SCAN DFPT Γ-point phonons, permittivity and Born charges with their ground state (8 atoms, 5×5×5 k-mesh, 7×7×7 k-mesh for the density and further k-points of its own for the field's response): 40 s on 16 vCPUs (AMD EPYC).", "pydefect, finite-size charge corrections, 22 runs: 2 to 5 s each on 4 vCPUs (AMD EPYC), summing to 54 s.", "Its runs, timed or not, include those on the perfect crystal, and any on an element, but not those behind its hull of competing phases."]}}